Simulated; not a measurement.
{"formula": "Hf2CuSi4", "space_group": "Cmcm", "property": "surface energy and work function", "of": {"face": "(0 0 1)", "termination": "Hf2CuSi4, with Hf2CuSi4 at 1.83 Å beneath it as cut"}, "method": {"name": "r²SCAN on a slab", "program": "dft", "known_error": "In our r²SCAN tests, work functions were 0.2 eV too low on average and up to 0.7 (37 faces of 16 crystals), and five elements' mean surface energies within 21% of measurement; compounds' are untested."}, "notes": ["The surface stress is rough: in our test on one face of a metal, it went from 0.8 to 1.9 N/m with the mesh and the thickness.", "The cut breaks 20.2 Hf–Si (2.69 to 2.81 Å), 8.4 Si–Si (2.41 to 2.59 Å), 3.4 Cu–Cu (2.59 Å), 3.4 Cu–Si (2.38 Å), 3.4 Hf–Cu (3.01 Å) and 1.7 Hf–Hf (3.54 Å) bonds per nm², for the two new faces together.", "The slab is bare and stoichiometric. A learned potential (PET-OMat) chose its cut and starting positions, from which r²SCAN relaxed it. A reconstruction may have been missed, and no other thickness was tried.", "The values leave out spin–orbit coupling."], "structure": {"cell": {"a": 3.662, "b": 32.474, "c": 3.654}, "sites": [["Hf", "4c", 0, 0.0468, 0.25], ["Hf", "4c", 0, 0.3236, 0.25], ["Cu", "4c", 0, 0.75, 0.25], ["Si", "4c", 0, 0.203, 0.25], ["Si", "4c", 0, 0.4759, 0.25], ["Si", "4c", 0, 0.6122, 0.25], ["Si", "4c", 0, 0.8876, 0.25]], "relaxed_in": "r²SCAN", "starting_structure": "a calculated one from the Materials Project", "slab": {"atoms": 42, "thickness_A": 11.0, "surface_cell": {"a": 3.66, "b": 16.34, "gamma": 83.6}}}, "values": {"surface_energy_J_per_m2": 1.88, "work_function_eV": 4.41, "tensile_surface_stress_averaged_over_directions_N_per_m": 1.4, "outer_atoms_move_out_from_slab_middle_A": {"Hf": -0.1, "Cu": -0.04, "Si": {"least": -0.15, "greatest": 0.11}}}, "ground_state": {"method": "r²SCAN", "program": "dft", "energy_above_hull_meV_per_atom": 3, "magnetic_order": "none"}, "run_times": {"this_property": ["The learned potential PET-OMat, first guess at the structure, which DFT may not use (14 atoms): 8 s on 4 vCPUs (AMD EPYC).", "The learned potential PET-OMat, screening and relaxations of candidate slabs, 4 runs (at most 112 atoms): from 24 s (1 face) to 3.8 min (15 faces) on 16 vCPUs (AMD EPYC), summing to 5.5 min.", "r²SCAN relaxation in a fixed cell (14 atoms, 100 k-points, cell with vacuum, 4 steps): 38 s on 4 vCPUs (Intel Xeon 6975P-C).", "r²SCAN relaxation in a fixed cell, 2 runs (42 atoms, 30 k-points, cell with vacuum, 6 steps): 51 s to 2.4 min each on 16 vCPUs.", "r²SCAN single point, 2 runs (14 atoms): 71 s (225 k-points, cell with vacuum) and 2.7 min (900 k-points) on 4 vCPUs (Intel Xeon).", "r²SCAN single point, 4 runs: from 52 s (14 atoms, 1,080 k-points) to 2.3 min (42 atoms, 60 k-points, cell with vacuum) on 16 vCPUs (Intel Xeon), summing to 5.5 min.", "Together these used 4.1 vCPU-hours.", "These runs were for 3 cuts of its faces together."]}}